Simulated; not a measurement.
{"formula": "Li2FeV(PO4)2(OH)2", "space_group": "P-1", "property": "electric field gradients and quadrupole couplings", "method": {"name": "r²SCAN+U (U = 2.5 eV on Fe and 1 eV on V)", "program": "dft", "known_error": "In our tests on 74 crystals, none a known magnet or with a U, 83 quadrupole couplings lay typically 10% from the measured ones, but small ones can be far off, and in four salts with nearly degenerate d orbitals Fe's Mössbauer splittings were mostly 1.6 to 3 times too large."}, "notes": ["The gradients are for atoms at rest. Vzz is the tensor's principal value of largest size. A coupling is the size of eQVzz/h, for the isotope's tabulated quadrupole moment Q (Stone, IAEA, INDC(NDS)-0833, 2021). A site's number counts its element's sites in the structure's order.", "The gradients are those of the magnetic state, whose order, uneven filling of the orbitals or slight distortion can give a site a gradient or an asymmetry that the structure's symmetry forbids. Where it makes a site's atoms differ, the largest is given. An NQR line leaves out the hyperfine field of that order, which would split it.", "Our tests had no ²H. Where water or a CH₃, NH₃ or NH₄ group turns, a measured coupling is an average, and can be far smaller.", "The remaining notes are on the crystal's structure and ground state.", "In our tests on oxides, the gap in r²SCAN with a U missed measured ones by 0.5 eV on average, and was about as often too wide as too narrow.", "r²SCAN+U can choose the wrong magnetic order, or give one to a crystal that really has none."], "caution": "Some of these results are doubtful; see the notes after them.", "values": {"sites": {"Li": {"Vzz_1e21_V_per_m2": 0.119, "asymmetry": 0.92, "isotope": "7Li", "quadrupole_coupling_size_MHz": 0.115, "highest_NQR_line_MHz": 0.065}, "Fe": {"Vzz_1e21_V_per_m2": 2.45, "asymmetry": 0.62}, "V": {"Vzz_1e21_V_per_m2": 8.13, "asymmetry": 0.68, "Vzz_axis": "at 65° to its shortest bond (to O)", "isotope": "51V", "quadrupole_coupling_size_MHz": 10.2, "highest_NQR_line_MHz": 2.08}, "H": {"Vzz_1e21_V_per_m2": 3.56, "asymmetry": 0.06, "isotope": "2H", "quadrupole_coupling_size_MHz": 0.246, "highest_NQR_line_MHz": 0.188}, "P": {"Vzz_1e21_V_per_m2": -0.92, "asymmetry": 0.24}, "O1": {"Vzz_1e21_V_per_m2": 8.66, "asymmetry": 0.22, "isotope": "17O", "quadrupole_coupling_size_MHz": 5.36, "highest_NQR_line_MHz": 1.59}, "O2": {"Vzz_1e21_V_per_m2": 9.5, "asymmetry": 0.66, "isotope": "17O", "quadrupole_coupling_size_MHz": 5.88, "highest_NQR_line_MHz": 1.65}, "O3": {"Vzz_1e21_V_per_m2": 9.36, "asymmetry": 0.3, "isotope": "17O", "quadrupole_coupling_size_MHz": 5.79, "highest_NQR_line_MHz": 1.71}, "O4": {"Vzz_1e21_V_per_m2": 9.25, "asymmetry": 0.42, "isotope": "17O", "quadrupole_coupling_size_MHz": 5.73, "highest_NQR_line_MHz": 1.66}, "O5": {"Vzz_1e21_V_per_m2": 9.29, "asymmetry": 0.05, "isotope": "17O", "quadrupole_coupling_size_MHz": 5.75, "highest_NQR_line_MHz": 1.72}}}, "structure": {"cell": {"a": 5.112, "b": 5.352, "c": 7.305, "alpha": 106.5, "beta": 108.92, "gamma": 97.6}, "sites": [["Li", "2i", 0.2533, 0.6058, 0.6732], ["Fe", "1a", 0, 0, 0], ["V", "1b", 0, 0, 0.5], ["H", "2i", 0.3598, 0.0628, 0.8443], ["P", "2i", 0.3244, 0.6365, 0.2694], ["O", "2i", 0.1142, 0.659, 0.383], ["O", "2i", 0.1627, 0.9537, 0.7768], ["O", "2i", 0.2675, 0.787, 0.1166], ["O", "2i", 0.3113, 0.3398, 0.1644], ["O", "2i", 0.3686, 0.2486, 0.5688]], "relaxed_in": "r²SCAN+U (U = 2.5 eV on Fe and 1 eV on V)", "starting_structure": "a calculated one from the Alexandria database"}, "ground_state": {"method": "r²SCAN+U", "program": "dft", "energy_above_hull_meV_per_atom": 1, "magnetic_order": "antiferromagnetic"}, "notes_on_the_results": {"notes": ["By Löwdin's projections, V's d orbitals hold 3.19 electrons, and dxy + dx²−y² − (dxz + dyz)/2 − dz² is +0.53, with z along the axis of Vzz. These counts move charge from anions to cations, so they compare only between sites with like neighbours, and to about 0.03 electron. A positive imbalance makes Vzz more positive, but uneven p orbitals, which aren't counted, often outweigh it.", "Where the asymmetry is near 1, Vzz's sign and axis say little.", "The remaining notes are on the crystal's structure and ground state.", "The electrons with a U may settle in several states, and this is the lowest that a search found in this cell."]}, "run_times": {"this_property": ["r²SCAN+U single point with electric field gradients (36 atoms, 135 k-points, spin-polarised): 41 s on 16 vCPUs (AMD EPYC).", "r²SCAN+U single point (36 atoms, 135 k-points, spin-polarised): 56 s on 16 vCPUs (AMD EPYC).", "Together these used 26 vCPU-minutes."]}}